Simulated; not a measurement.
{"formula": "Cu2GeSe3", "space_group": "Imm2", "property": "lattice thermal conductivity", "of": {"temperature_K": 300}, "method": {"name": "the phonons' Boltzmann equation with three-phonon, four-phonon and isotope scattering but none by electrons, and wave-like tunnelling between branches, on forces from r²SCAN", "program": "The DFT code, phono3py 4.13 and FourPhonon 1.3, with our own scripts for the force constants", "known_error": "In our test on six metals, against the lattice's part in published calculations that have the electrons' scattering, three came within 15% and three were about 2 to 4 times too high, and four carbides and nitrides that we checked for their high values were 4 to 9 times too high."}, "notes": ["The crystal is taken as perfectly ordered, and any mixing of its elements on one kind of site, as in a solid solution, would usually lower the conductivity, and greatly if their masses differ widely.", "The conductivity is a mean over directions, for the perfect lattice as it is at 0 K, whether or not that survives to this temperature.", "The force constants were fitted to the forces in 244 randomly displaced supercells, without the long-range forces of Born charges, which need a gap.", "In r²SCAN the crystal has no gap, or one of under 0.1 eV. Heat that electrons carry, which is most of a good metal's, is left out, and so is their scattering of phonons. In our test, InAs, InSb and black phosphorus, whose calculated gaps are under 0.1 eV, came within 13% of their measured conductivities. Cu, TiC and θ-TaN came within 15% of the lattice's part in published calculations that have that scattering, but W was 4 times as high. Al was about 2 to 3.5 times as high as published even without it. TiN, HfN, TaC and NbC, which were checked for their high values, were 4 to 9 times as high as published lattice parts.", "The strongest bonds set the cubic forces' share, which says little of a loosely held atom.", "The carriers' medians are weighted by the heat that each mode carries, and that of the free path needn't be the product of the other two. These medians follow whichever modes still carry the heat, so more scattering can raise them.", "Branches are counted from the lowest at each wavevector.", "The phonons' mesh has 2,210 wavevectors, and a listed mode's share of the heat is that of all its equivalent wavevectors together. The modes nearest Γ also stand for the longer waves that the mesh misses, so their shares, and those of the lowest frequencies, depend on the mesh.", "Tunnelling between branches is in the conductivity, and is left out of the shares of the heat and of the medians. Tunnelling isn't calculated again for any figure in grains, with one isotope or without four-phonon scattering.", "The grains' walls are taken to scatter every phonon.", "The heat capacity and the diffusivity too are the vibrations' alone.", "The supercells' electrons are smeared by 0.2 eV, which weakens any anomaly that comes from the Fermi surface.", "Wavevectors q are in the reciprocal axes of the conventional cell.", "The remaining notes are on the crystal's structure and ground state.", "r²SCAN puts Cu's and Ag's filled d levels too high, so such a compound's gap is typically 0.6 to 1.1 eV too narrow, and can close."], "values": {"conductivity_W_per_m_K": 5.6, "conductivity_by_axis_W_per_m_K": {"a": 5.7, "b": 5.8, "c": 5.3}, "isotopically_pure_conductivity_W_per_m_K": 5.7, "conductivity_in_100_nm_grains_W_per_m_K": 2.8, "lattice_thermal_diffusivity_mm2_per_s": 3.1, "isochoric_heat_capacity_MJ_per_m3_K": 1.83, "heat_carriers": {"median_free_path_nm": 110, "median_speed_km_per_s": 2.2, "median_lifetime_ps": 41, "percent_of_heat_capacity_that_carries_half_the_heat": 0.44}, "frequency_below_which_heat_is_carried_cm-1": {"50%": 32, "90%": 79}, "percent_of_heat_by_frequency_cm-1": {"0 to 10": 2, "10 to 20": 22, "20 to 30": 19, "30 to 40": 19, "40 to 50": 12, "50 to 60": 7, "60 to 70": 4, "70 to 80": 4, "80 to 90": 3, "90 to 100": 2, "over 100": 5}, "percent_of_heat_by_branch": {"1": 34, "2": 25, "3": 24, "4": 5, "5": 2, "6": 2, "7 to 18": 7}, "modes_that_carry_the_most_heat": [{"branch": 3, "at": "q = (0, 1/5, 0)", "equivalent_wavevectors": 2, "frequency_cm-1": 26, "speed_km_per_s": 4.4, "lifetime_ps": 130, "percent_of_heat": 2.8}, {"branch": 3, "at": "q = (0, 0, 1/13)", "equivalent_wavevectors": 2, "frequency_cm-1": 19, "speed_km_per_s": 4.0, "lifetime_ps": 200, "percent_of_heat": 2.6}, {"branch": 3, "at": "q = (1/17, 1/5, 0)", "equivalent_wavevectors": 4, "frequency_cm-1": 31, "speed_km_per_s": 4.0, "lifetime_ps": 90, "percent_of_heat": 2.6}, {"branch": 1, "at": "q = (1/17, 1/5, 1/13)", "equivalent_wavevectors": 8, "frequency_cm-1": 16, "speed_km_per_s": 2.2, "lifetime_ps": 170, "percent_of_heat": 2.5}, {"branch": 1, "at": "q = (1/17, 0, 0)", "equivalent_wavevectors": 2, "frequency_cm-1": 9, "speed_km_per_s": 1.8, "lifetime_ps": 790, "percent_of_heat": 2.3}, {"branch": 3, "at": "q = (1/17, 0, 0)", "equivalent_wavevectors": 2, "frequency_cm-1": 21, "speed_km_per_s": 4.2, "lifetime_ps": 140, "percent_of_heat": 2.3}, {"branch": 1, "at": "q = (0, 1/5, 0)", "equivalent_wavevectors": 2, "frequency_cm-1": 10, "speed_km_per_s": 1.8, "lifetime_ps": 620, "percent_of_heat": 2.3}, {"branch": 3, "at": "q = (1/17, 1/5, 1/13)", "equivalent_wavevectors": 8, "frequency_cm-1": 38, "speed_km_per_s": 4.2, "lifetime_ps": 39, "percent_of_heat": 2.1}], "heat_capacity_weighted_anharmonic_linewidth_percent_of_frequency": 2.7, "cubic_forces_at_classical_thermal_displacements_percent_of_harmonic": 23, "four_phonon_percent_of_heat_carrying_phonons_scattering": 12, "tunnelling_percent_of_conductivity": 2}, "measured": ["Measured: thermal conductivity 2.4 W/(m K) (polycrystal, 298 K).", "Measured: thermal conductivity 1.9 W/(m K) (polycrystal, 295 K, PPMS thermal transport)."], "structure": {"cell": {"a": 3.986, "b": 11.727, "c": 5.537}, "sites": [["Cu", "4d", 0, 0.3327, 0], ["Ge", "2a", 0, 0, 0.0293], ["Se", "2b", 0, 0.5, 0.255], ["Se", "4d", 0, 0.1699, 0.2629]], "relaxed_in": "r²SCAN", "starting_structure": "a calculated one from the Materials Project"}, "ground_state": {"method": "r²SCAN", "program": "dft", "energy_above_hull_meV_per_atom": 12, "magnetic_order": "none"}, "notes_on_the_results": {"notes": ["The conductivity would be 15% higher without four-phonon scattering, and 1% lower in the relaxation-time approximation.", "Our own correction for the longest sound waves, which phono3py's mesh samples poorly, gives 15% of the conductivity.", "A separate calculation of its harmonic spectrum, by frozen waves, found no imaginary mode at its own wavevectors."]}, "run_times": {"this_property": ["Drawing of randomly displaced supercells: 1 s on 4 vCPUs (AMD EPYC).", "r²SCAN single point, 242 runs: from 9 s (18 atoms, 48 k-points) to 58 s (30 atoms, 80 k-points) on 16 vCPUs, summing to 85 min.", "r²SCAN single point, 6 runs (18 atoms, 40 k-points): 32 to 37 s each on 4 vCPUs (AMD EPYC), summing to 3.5 min.", "phono3py and FourPhonon, phonon Boltzmann transport with three-phonon scattering and randomly sampled four-phonon processes, after a fit of force constants to given forces (6 atoms, 2,210 three-phonon q-points): 5.9 min on 16 vCPUs (AMD EPYC).", "Together these used 24 vCPU-hours."]}}